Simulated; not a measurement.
{"formula": "Ca2SiO4", "space_group": "I4/mmm", "property": "quasiparticle band gap", "method": {"name": "G₀W₀ from r²SCAN, without phonons or spin–orbit coupling", "program": "dft", "known_error": "In our tests on 11 crystals to which it gave over 7 eV, G₀W₀ from r²SCAN missed the measured band gap by 0.45 eV on average and by up to 0.9, and was too wide in all five oxides and too narrow in three of four fluorides."}, "notes": ["Excitons absorb light below this gap: by some tens of meV in a covalent semiconductor, by up to several tenths of an eV in an oxide, and by 1 to 4 eV where molecular ions or separate groups, such as NO₂⁻ or VO₄³⁻, hold them.", "The DFT code gives the quasiparticle levels, and our own scripts extrapolate them in plane waves and k-points and interpolate them onto a denser mesh of k-points.", "Coordinates of k are in the reciprocal axes of the conventional cell."], "caution": "Some of these results are doubtful; see the notes after them.", "values": {"band_gap_eV": 7.45, "gap_type": "indirect", "valence_top_at": "zone-boundary point k = (0.5, 0.5, 0)", "conduction_bottom_at": "zone-boundary point k = (0, 0, 1)", "least_direct_gap_eV": 8.28, "least_direct_gap_at": "zone-boundary point k = (0, 0, 1)", "numerical_error_eV": 0.08, "quasiparticle_weight_at_valence_top": 0.8, "quasiparticle_weight_at_conduction_bottom": 0.85, "gap_between_the_same_states_in_r²SCAN_eV": 4.96, "gap_between_the_same_states_with_bare_exchange_eV": 15.7}, "structure": {"cell": {"a": 3.567, "c": 11.637}, "sites": [["Ca", "4e", 0, 0, 0.3538], ["Si", "2a", 0, 0, 0], ["O", "4c", 0, 0.5, 0], ["O", "4e", 0, 0, 0.1553]], "relaxed_in": "r²SCAN", "starting_structure": "a calculated one from the Materials Project"}, "ground_state": {"method": "r²SCAN", "program": "dft", "energy_above_hull_meV_per_atom": 153, "band_gap_eV": 4.92, "magnetic_order": "none"}, "notes_on_the_results": {"notes": ["Those differ slightly, which adds to the error of any difference between the runs, and can by itself fail a check.", "On 144 k-points, with the screening and the empty bands cut off at 100 eV, G₀W₀'s gap is an unconverged 6.98 eV. Extrapolating the mesh, from 32 and 144 points, changes that by 0.00 eV. Extrapolating the basis, by runs with harder PAW files and cutoffs of up to 400 eV on a coarser mesh, and by a remainder that is fitted to higher cutoffs in small cells, changes it by +0.47 eV. The numerical error is about ±0.08 eV, mostly from the basis.", "The remaining notes are on the crystal's structure and ground state.", "The crystal lies 153 meV per atom above another structure of this formula, a measured one (COD 9014595) in space group Pnma."]}, "run_times": {"this_property": ["G₀W₀@r²SCAN quasiparticle energies with their ground state, 3 runs (7 atoms, 192 bands, 100 eV screening cutoff): from 6 s (16 k-points) to 26 s (144 k-points) on 4 vCPUs (Intel Xeon), summing to 40 s.", "G₀W₀@r²SCAN quasiparticle energies with their ground state, 2 runs (7 atoms, 16 k-points): 43 s (380 bands, 165 eV screening cutoff) and 2.0 min (729 bands, 260 eV screening cutoff) on 4 vCPUs (Intel Xeon).", "G₀W₀@r²SCAN quasiparticle energies with their ground state (7 atoms, 16 k-points, 1,369 bands, 400 eV screening cutoff): 89 s on 16 vCPUs (AMD EPYC).", "r²SCAN single point with band energies (7 atoms, 147 k-points, bands at 24 k-points): 4 s on 4 vCPUs (Intel Xeon).", "Together these used 38 vCPU-minutes."]}}